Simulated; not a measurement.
{"material": "amorphous Zn₆₃Ga₂₀In₁₇ oxide", "family": "amorphous oxide semiconductors", "design": {"base": "Zn", "second": "Ga", "second_percent": 20, "third": "In", "third_percent": 17, "fourth": null, "fourth_percent": 0}, "nominal_atomic_percent": {"Ga": 9.15, "In": 7.78, "O": 54.23, "Zn": 28.83}, "method": "The learned potential PET-MAD-S 1.6 cooled 6 melts of about 99 atoms (starting temperature 2900 to 3600 K) at 64 to 79 K/ps, with its pressure corrected to DFT's, to 45% of their starting temperature, and then to 300 K in a few ps. r²SCAN+rVV10 then relaxed each glass's atoms and volume at 0 K. Springs kept the hot anions from pairing. So fast a quench leaves more disorder than a real glass has, and the composition may really crystallise or unmix. VASP then calculated the cells in r²SCAN+rVV10 at one k-point, without spin. A cell counts as relaxed if no force is over 0.15 eV/Å. A learned potential proposes how the ions follow a strain or a field, and directions in which it slides are pinned. That can leave one cell's modulus a fifth too high. The moduli are Voigt's averages, an upper bound. Neighbours are counted within 1.32 times the cation's usual distance to its three nearest anions, and their means are over the cations. The mean bond length averages each kind of bond's median. The formation energy is from the elements' crystals and molecules, whose runs had their own cutoff and k-meshes, with no correction. The electrons' responses are plain r²SCAN's. ε∞ is from our DFT code, by perturbation theory on a 3×3×3 mesh, with the cells as VASP had relaxed them. The ions' part of κ is VASP's, with Born charges from a finite field at one k-point. The spectrum is VASP's, of independent electrons on a 3×3×3 mesh, with the empty bands raised by HSE06's shift. Tauc's line is fitted where α is 30,000 to 200,000 per cm, and no gap is given where it ends well below the cells' lowest transitions. The index is at 633 nm, from our DFT code's ε∞, with that spectrum's dispersion.", "check_against_measurements": {"summary": "Against measurements on dense films and bulk glasses of oxides and oxynitrides, this method's mean error, and its root-mean-square error in a change, were: density 1% low and 5% (45 cases); Young's modulus 18% low and 21% (29 cases); index 1% high and 3% (34 cases); dielectric constant κ 3% low and 37% (76 cases); Tauc gap 13% low and 23% (31 cases, and 1 with no value). Over amorphous materials of all sorts, they were 1% high and 2% for 50 bond lengths, and 1% high and 13% for 53 coordination numbers. No formation energy or thermal conductivity was compared. Those cases had ε∞ from VASP's finite field at one k-point, so the index and κ with our DFT code's ε∞ haven't been compared with measurements.", "properties": {"density": {"bar": "met", "least_change_taken_as_resolved": "12%"}, "Young's modulus": {"bar": "missed, with an error in a change of 21% (23% among films), against a bar of 11% and 64% for predicting no change", "least_change_taken_as_resolved": "26%"}, "refractive index": {"bar": "missed, with an error in a change of 4.1% among films, against a bar of 3.5% and 19% for predicting no change", "least_change_taken_as_resolved": "7%"}, "dielectric constant κ": {"bar": "missed, with an error in a change of 37% (45% among films), against a bar of 15% and 90% for predicting no change", "least_change_taken_as_resolved": "57%"}, "mean bond length": {"bar": "missed, with an error in a change of 2.7% among films, against a bar of 2% and 22% for predicting no change", "least_change_taken_as_resolved": "4%"}, "mean coordination number": {"bar": "missed, with an error in a change of 13% (15% among films), against a bar of 10% and 69% for predicting no change", "least_change_taken_as_resolved": "17%"}}}, "density_g_per_cm3": {"mean": 5.723, "standard_error": 0.047, "cells": 6}, "youngs_modulus_gpa": {"mean": 94.098, "standard_error": 3.585, "cells": 6}, "refractive_index": {"mean": 2.116, "standard_error": 0.008, "cells": 4}, "static_dielectric_constant": {"mean": 12.676, "standard_error": 0.264, "cells": 4}, "mean_coordination": {"mean": 4.41, "standard_error": 0.036, "cells": 6}, "mean_bond_length_angstrom": {"mean": 1.996, "standard_error": 0.004, "cells": 6}, "formation_energy_ev_per_atom": {"mean": -1.684, "standard_error": 0.006, "cells": 6}, "reuss_lower_bound_on_youngs_modulus_gpa": 78.541, "neighbours": {"Ga": {"O": {"number": 4.278, "median_distance_angstrom": 1.872}}, "In": {"O": {"number": 5.457, "median_distance_angstrom": 2.158}}, "O": {"Ga": {"number": 0.72, "median_distance_angstrom": 1.872}, "In": {"number": 0.782, "median_distance_angstrom": 2.158}, "Zn": {"number": 2.221, "median_distance_angstrom": 1.979}}, "Zn": {"O": {"number": 4.17, "median_distance_angstrom": 1.979}}}, "notes_on_the_results": {"remarks": ["HSE06's highest filled and lowest empty levels at Γ, which may be a defect's, lie 2.39, 2.41, 2.49, 2.31 eV apart in the cells. It puts the six levels on each side of the gap 1.24 eV further apart, on average, than r²SCAN does.", "No Tauc gap is given, since the fitted line ends below the cells' lowest transitions.", "The cells' own indices are 2.132, 2.128, 2.102, 2.101, and those cells' mean density is 5.781 g/cm³."]}, "run_times": ["r²SCAN response to a field in our DFT code, 4 runs (96 to 103 atoms): 26 to 32 s each on one H100."]}